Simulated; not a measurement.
{"formula": "RbLiWO4", "space_group": "Cc", "property": "spin–orbit splittings at the band edges", "method": {"name": "r²SCAN with spin–orbit coupling", "program": "dft", "known_error": "In our tests on 11 semiconductors with no atom heavier than tellurium, r²SCAN's split-off energies were typically 5% under the measured ones (in Carrier and Wei, arXiv:cond-mat/0403409), while its gaps are usually too narrow, and its spin splittings have had only one test against measurement (Sakano et al., arXiv:1205.3005)."}, "notes": ["The bands, and so the gap, were made self-consistent with spin–orbit coupling, with no atom moved.", "Coordinates of k are in the reciprocal axes of the conventional cell.", "The remaining notes are on the crystal's structure and ground state.", "In a wide-gap oxide of Ti, V, Nb, Ta, Mo or W, the gap in r²SCAN is typically 0 to 15% below the measured edge of absorption, by our tests."], "values": {"r²SCAN_gap_without_the_coupling_eV": 5.49, "r²SCAN_gap_with_the_coupling_eV": 5.49, "valence_top_at": "zone-boundary point k = (1, 0, 0)", "conduction_bottom_at": "Γ", "valence_spin_splitting_meV": 0, "valence_spin_splitting_coefficient_α_eV_Å": "under 0.05", "conduction_spin_splitting_meV": 0, "conduction_spin_splitting_coefficient_α_eV_Å": "under 0.05"}, "structure": {"cell": {"a": 9.735, "b": 5.688, "c": 10.055, "beta": 110.97}, "sites": [["Rb", "4a", 0, 0.22, 0], ["Li", "4a", 0.1197, 0.2402, 0.371], ["W", "4a", 0.2446, 0.2498, 0.7469], ["O", "4a", 0.115, 0.0585, 0.7786], ["O", "4a", 0.2023, 0.454, 0.2745], ["O", "4a", 0.2363, 0.2122, 0.5686], ["O", "4a", 0.4253, 0.1842, 0.8664]], "relaxed_in": "r²SCAN", "starting_structure": "a calculated one from the Open Quantum Materials Database"}, "ground_state": {"method": "r²SCAN", "program": "dft", "energy_above_hull_meV_per_atom": 0, "magnetic_order": "none"}, "notes_on_the_results": {"notes": ["Without the coupling, neither edge is a threefold level that lies clear of the other bands, so no split-off energy is given.", "Spins at the valence edge: the band's two branches lie within 1 meV of each other. Near the zone-boundary point k = (1, 0, 0) they have no splitting that is linear in k, or one with a coefficient under 0.05 eV Å. The fit gives about 0.010, which is too small to be resolved here.", "Spins at the conduction edge: the band's two branches lie within 1 meV of each other. Near Γ they have no splitting that is linear in k, or one with a coefficient under 0.05 eV Å. The fit gives about 0.014, which is too small to be resolved here."]}, "run_times": {"this_property": ["r²SCAN+SOC single point with band energies (14 atoms, 32 k-points, with a search for the band edges over many further k-points): 42 s on 16 vCPUs (Intel Xeon)."]}}